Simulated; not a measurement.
{"formula": "Ni2RhGa", "space_group": "P4/mmm", "property": "magnetocrystalline anisotropy and orbital moments", "method": {"name": "r²SCAN with spin–orbit coupling, in the projected form, by second variation, summed by tetrahedra, without the spins' canting", "program": "dft", "known_error": "On 20 ferromagnetic metals in our tests, given their measured structures and orders, it had the measured easy direction for 16 and the anisotropy constant within a factor of two for 10, but another order can reverse its sign. r²SCAN has no unique form for spins that can tilt. On 60 random magnets with small cells, in the DFT code but with smearing, older PAW data and coarser k-meshes, the spin–orbit part in its multicollinear form, which we trust less, differed from the projected form's by a median of 21%, and had the other sign for 6."}, "notes": ["The anisotropy is for 0 K, and includes the dipolar energy. We haven't tested the orbital moments against measurements.", "The remaining notes are on the crystal's structure and ground state.", "r²SCAN can give a metal moments that are too large, or that the real one lacks, and can choose the wrong order."], "caution": "Some of these results are doubtful; see the notes after them.", "values": {"anisotropy_constant_MJ_per_m3": -0.13, "anisotropy_energy_meV_per_magnetic_atom": -0.02, "easy_plane_at_right_angles_to": "c", "direction_is_clear_of_the_k_point_error": true, "field_that_turns_it_out_of_the_plane_T": 1.0, "spin_magnetisation_T": 0.33, "orbital_moments_μB": {"spins along c": {"Ni": 0.037, "Rh": 0.021}, "spins along a": {"Ni": 0.04, "Rh": 0.007}}}, "structure": {"cell": {"a": 3.566, "c": 3.817}, "sites": [["Ni", "2e", 0, 0.5, 0.5], ["Rh", "1a", 0, 0, 0], ["Ga", "1c", 0.5, 0.5, 0]], "relaxed_in": "r²SCAN", "starting_structure": "a calculated one from the Alexandria database"}, "ground_state": {"method": "r²SCAN", "program": "dft", "energy_above_hull_meV_per_atom": 69, "magnetic_order": "ferromagnetic"}, "notes_on_the_results": {"notes": ["Spin–orbit coupling is added to the collinear state by second variation. In r²SCAN the spin moments within atomic spheres are Ni 0.62, Rh 0.29 μB.", "The spins lie in the plane at right angles to c. Along c they cost 0.0200 meV per magnetic atom more, so K = −0.132 MJ/m³, to within about 0.028 from the k-points and how they are summed.", "In meV per magnetic atom, the energy along a less that along c is made of −0.0109 from spin–orbit coupling in second variation with smearing, −0.0075 from removing the smearing and −0.0017 from the dipolar fields between the atoms (without a sample's shape). Half the change in each element's spin–orbit energy is Ni −0.1022, Rh +0.1002, Ga −0.0046. That splits what two elements cause together equally between them, and would add up to the first part if second order were exact. The shares leave out what removing the smearing adds, so they are at best a rough guide to which element causes the anisotropy.", "Orbital moments are means over a site's atoms, projected on orthogonalised (Löwdin) atomic orbitals, in second variation, and positive where parallel to the atom's spin.", "As a magnet it has no easy axis, and so no magnetic hardness.", "The elements' parts nearly cancel, so second variation may be far off a self-consistent result.", "The dipolar part is summed over the spin density of the run without spin–orbit coupling. It leaves out each atom's field on itself, taking an atom to be all the points that lie nearest to it. With touching spheres as the atoms, it would be −0.0016 meV per magnetic atom, in place of −0.0017.", "In its projected form, r²SCAN sees the spin density only along the direction that is being tested, so a tilt of the spins away from that direction has no exchange field. Symmetry lets the spins cant when they lie along some of these directions. The projected form leaves out the energy of that canting, which can exceed the whole anisotropy, and reverse its sign.", "The finest k-mesh has 23,328 points. The directions' energies are summed on it by tetrahedra, which have no smearing but converge more slowly with the k-mesh. The density, the spin and orbital moments and the elements' shares have a Gaussian smearing of 0.1 eV. The PAW data and the cutoff, of 528 eV, are the defaults of the DFT code."]}, "run_times": {"this_property": ["r²SCAN single point (4 atoms, 864 k-points, spin-polarised): 12 s on 4 vCPUs (Intel Xeon).", "NumPy and SciPy, dipolar sum over the spin density: 2 s on 4 vCPUs (Intel Xeon).", "r²SCAN single point with force-theorem magnetic anisotropy, continued from the converged state, 2 runs (4 atoms, 864 k-points, spin-polarised): 1.7 min (6,912-point k-mesh for the non-self-consistent bands) and 2.6 min (23,328-point k-mesh for the non-self-consistent bands) on 4 vCPUs (Intel Xeon).", "Together these used 18 vCPU-minutes."]}}